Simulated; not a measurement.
{"formula": "LaYS3", "space_group": "P2_1/m", "property": "Bader charges", "method": {"name": "r²SCAN+rVV10, with Bader's analysis of the density", "program": "our DFT code", "known_error": "In our tests on over 100 crystals, our DFT code's and VASP's mean charges of an element differed by 0.01 e in the median, and by about 0.3 e at most, in perchlorates, where our DFT code's match a calculation with all the electrons."}, "notes": ["Sites are numbered by element in the order of the structure's list, and are given only where an element's atoms differ by 0.05 e or more.", "A Bader charge is not an oxidation state: in a salt it's usually smaller, and in an alloy it also counts how the atoms share the space.", "Our own script averages the atoms' charges, and gives any maximum of the density on a bond between two like atoms of a non-metal or metalloid to those atoms.", "The remaining notes are on the crystal's structure and ground state.", "A crystal with this formula and space group has been made, but this one began from another, predicted structure, and needn't have the same arrangement of atoms.", "The gap in r²SCAN+rVV10 is typically 20 to 30% too narrow, by our tests."], "structure": {"cell": {"a": 7.911, "b": 4.001, "c": 7.915, "beta": 94.98}, "sites": [["La", "2e", 0.2287, 0.25, 0.3745], ["Y", "2e", 0.3264, 0.25, 0.852], ["S", "2e", 0.0262, 0.25, 0.6842], ["S", "2e", 0.613, 0.25, 0.3726], ["S", "2e", 0.679, 0.25, 0.9078]], "relaxed_in": "r²SCAN+rVV10", "starting_structure": "a calculated one from the Alexandria database"}, "values": {"mean_charges_e": {"La": 1.93, "Y": 2.02, "S": -1.32}, "charges_of_unlike_sites_e": {"S1": -1.25, "S2": -1.32, "S3": -1.38}, "mean_basin_volumes_Å3": {"La": 20.7, "Y": 14.6, "S": 29.8}}, "ground_state": {"method": "r²SCAN+rVV10", "program": "our DFT code", "energy_above_hull_meV_per_atom": 38, "magnetic_order": "none"}, "notes_on_the_results": {"notes": ["The remaining notes are on the crystal's structure and ground state.", "The crystal lies 38 meV per atom above another structure of this formula, one from the Materials Project in space group P2_1/m too but with its atoms arranged differently."]}, "run_times": {"this_property": ["Our DFT code, r²SCAN+rVV10 single point with Bader charges (10 atoms, 168 k-points): 11 s on 16 vCPUs (AMD EPYC)."]}}